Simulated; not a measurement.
{"series": "Wet etching by oxalic acid, with 3 further water molecules: Zn(OH)(H₂O)₂ bound to a metal through O", "what_changes": "the group that leaves", "about": "These values are gathered from the members' own records, and the series may have further members that aren't given here. A pair of members is compared in the methods that have both. The methods disagree on it if two put it in opposite orders, each by more than any stated margin, and it's otherwise too close to tell if one is within that margin. Signs are counted likewise. A percentage is null where the mean size is within the margin. Agreement between methods doesn't show that they're right.", "quantities": [{"quantity": "the free-energy barrier at 25 °C, in kJ/mol, as the largest rise from the separate reactants, their complex or an intermediate", "methods_and_checks": ["Each cluster is a free molecule, whose name gives the bond that breaks after a dash, or as atoms 1 and 2 of its SMILES, and one step's rate isn't a film's etch rate. The functionals' values are def2-TZVPD single points by PySCF 2.15.1, in SMD water unless another continuum is named, on B3LYP-D4's structures, which a learned potential proposed, and with B3LYP-D4's vibrations. Any CCSD(T) is Psi4 1.11's DLPNO, with MP2's correction to the basis limit and ωB97M-V's solvation. The separate reactants are the cluster alone, and the etchant with its waters, each at 1 mol/L but for water, which is pure. Every method's barrier is along the path whose top is the lowest found by ωB97M-V, though it may start from a minimum beside that path, and every method's highest free energy is on that same path, which needn't be the lowest by the other methods. These calculations missed their check against measurements. ωB97M-V's barriers are 13 kJ/mol (17%) off on average for molecules in water, and order 49 of 53 clearly different pairs rightly, but its differences are about as far off as the measured ones are large. Against films' etch rates it's 27 kJ/mol (30%) off for Si, Ge and their compounds, and 44 (54%) too low for metals' oxides. It orders only 24 of 35 clear pairs of films rightly, and wrongly makes nitride faster than silica in dilute HF, and Ge slower than Si in H₂O₂.", "A metal starts with at most four neighbours here, fewer than it has in many solids, and so may react far more easily than its film. Its levels include its uptake of water, which is taken to be fast, so they aren't like for like with a nonmetal's. It can take up only the case's own few waters, which it shares with any second metal, so it may still have too few."], "members": [{"member": "Zn(OH)(H₂O)₂–OIn(OH)₂(H₂O)", "note": "Binding first. The cluster's form has OH(In) and OH(In)(Zn) in place of the named form's O(In)(Zn) and OH₂(In), since none was found that is clearly lower by ωB97M-V.", "ωB97M-V": 31.6, "PBE0-D3(BJ)": 33.4, "r²SCAN-D4": 30.4, "LC-ωPBE-D3(BJ)": 32.3, "ωB97M-V in C-PCM": 24.3}, {"member": "Zn(OH)(H₂O)₂–OGa(OH)₂(H₂O)", "note": "Binding first. The cluster's form has OH(Ga) and OH(Ga)(Zn) in place of the named form's O(Ga)(Zn) and OH₂(Ga), since none was found that is clearly lower by ωB97M-V. Its record lists a doubt.", "ωB97M-V": 30.9, "PBE0-D3(BJ)": 27.0, "r²SCAN-D4": 30.5, "LC-ωPBE-D3(BJ)": 30.5, "ωB97M-V in C-PCM": 42.3}, {"member": "Zn(OH)(H₂O)₂–OZn(OH)(H₂O)₂", "note": "Binding first. The cluster's form has OH(Zn) and OH(Zn)(Zn) in place of the named form's O(Zn)(Zn) and OH₂(Zn), since none was found that is clearly lower by ωB97M-V.", "ωB97M-V": 38.2, "PBE0-D3(BJ)": 23.9, "r²SCAN-D4": 33.3, "LC-ωPBE-D3(BJ)": 28.4, "ωB97M-V in C-PCM": 41.8}, {"member": "Zn(OH)(H₂O)₂–OSn(OH)₃", "note": "Binding first.", "ωB97M-V": 9.8, "PBE0-D3(BJ)": 14.3, "r²SCAN-D4": 11.4, "LC-ωPBE-D3(BJ)": 13.2, "ωB97M-V in C-PCM": 7.6}], "agreement": {"margin": 4.0, "all methods": {"on_each_member's_sign": {"agree": 4, "disagree": 0}, "on_each_pair's_order": {"agree": 3, "disagree": 2, "too_close_to_tell": 1}}, "PBE0-D3(BJ) against ωB97M-V": {"on_each_member's_sign": {"agree": 4, "disagree": 0}, "on_each_pair's_order": {"agree": 3, "disagree": 1, "too_close_to_tell": 2}, "mean_difference": -2.98, "mean_absolute_difference_as_percent_of_the_mean_size": 22.2, "mean_absolute_difference_in_changes_between_members_as_percent_of_their_mean_size": 72.3}, "r²SCAN-D4 against ωB97M-V": {"on_each_member's_sign": {"agree": 4, "disagree": 0}, "on_each_pair's_order": {"agree": 3, "disagree": 0, "too_close_to_tell": 3}, "mean_difference": -1.23, "mean_absolute_difference_as_percent_of_the_mean_size": 7.3, "mean_absolute_difference_in_changes_between_members_as_percent_of_their_mean_size": 23.6}, "LC-ωPBE-D3(BJ) against ωB97M-V": {"on_each_member's_sign": {"agree": 4, "disagree": 0}, "on_each_pair's_order": {"agree": 3, "disagree": 0, "too_close_to_tell": 3}, "mean_difference": -1.53, "mean_absolute_difference_as_percent_of_the_mean_size": 12.9, "mean_absolute_difference_in_changes_between_members_as_percent_of_their_mean_size": 47.4}, "ωB97M-V in C-PCM against ωB97M-V": {"on_each_member's_sign": {"agree": 4, "disagree": 0}, "on_each_pair's_order": {"agree": 4, "disagree": 0, "too_close_to_tell": 2}, "mean_difference": 1.37, "mean_absolute_difference_as_percent_of_the_mean_size": 22.2, "mean_absolute_difference_in_changes_between_members_as_percent_of_their_mean_size": 72.1}}}, {"quantity": "the path's highest free energy above the separate reactants at 25 °C, in kJ/mol", "methods_and_checks": ["Each cluster is a free molecule, whose name gives the bond that breaks after a dash, or as atoms 1 and 2 of its SMILES, and one step's rate isn't a film's etch rate. The functionals' values are def2-TZVPD single points by PySCF 2.15.1, in SMD water unless another continuum is named, on B3LYP-D4's structures, which a learned potential proposed, and with B3LYP-D4's vibrations. Any CCSD(T) is Psi4 1.11's DLPNO, with MP2's correction to the basis limit and ωB97M-V's solvation. The separate reactants are the cluster alone, and the etchant with its waters, each at 1 mol/L but for water, which is pure. Every method's barrier is along the path whose top is the lowest found by ωB97M-V, though it may start from a minimum beside that path, and every method's highest free energy is on that same path, which needn't be the lowest by the other methods. These calculations missed their check against measurements. ωB97M-V's barriers are 13 kJ/mol (17%) off on average for molecules in water, and order 49 of 53 clearly different pairs rightly, but its differences are about as far off as the measured ones are large. Against films' etch rates it's 27 kJ/mol (30%) off for Si, Ge and their compounds, and 44 (54%) too low for metals' oxides. It orders only 24 of 35 clear pairs of films rightly, and wrongly makes nitride faster than silica in dilute HF, and Ge slower than Si in H₂O₂.", "A metal starts with at most four neighbours here, fewer than it has in many solids, and so may react far more easily than its film. Its levels include its uptake of water, which is taken to be fast, so they aren't like for like with a nonmetal's. It can take up only the case's own few waters, which it shares with any second metal, so it may still have too few."], "members": [{"member": "Zn(OH)(H₂O)₂–OIn(OH)₂(H₂O)", "ωB97M-V": -81.3, "PBE0-D3(BJ)": -64.0, "r²SCAN-D4": -87.1, "LC-ωPBE-D3(BJ)": -68.2, "ωB97M-V in C-PCM": -79.7}, {"member": "Zn(OH)(H₂O)₂–OGa(OH)₂(H₂O)", "ωB97M-V": -36.2, "PBE0-D3(BJ)": -35.0, "r²SCAN-D4": -42.6, "LC-ωPBE-D3(BJ)": -28.0, "ωB97M-V in C-PCM": -25.1}, {"member": "Zn(OH)(H₂O)₂–OZn(OH)(H₂O)₂", "ωB97M-V": -75.2, "PBE0-D3(BJ)": -67.0, "r²SCAN-D4": -78.5, "LC-ωPBE-D3(BJ)": -63.7, "ωB97M-V in C-PCM": -76.9}, {"member": "Zn(OH)(H₂O)₂–OSn(OH)₃", "ωB97M-V": -135.8, "PBE0-D3(BJ)": -121.5, "r²SCAN-D4": -141.8, "LC-ωPBE-D3(BJ)": -129.2, "ωB97M-V in C-PCM": -130.3}], "agreement": {"margin": 4.0, "all methods": {"on_each_member's_sign": {"agree": 4, "disagree": 0}, "on_each_pair's_order": {"agree": 5, "disagree": 0, "too_close_to_tell": 1}}, "PBE0-D3(BJ) against ωB97M-V": {"on_each_member's_sign": {"agree": 4, "disagree": 0}, "on_each_pair's_order": {"agree": 5, "disagree": 0, "too_close_to_tell": 1}, "mean_difference": 10.3, "mean_absolute_difference_as_percent_of_the_mean_size": 12.5, "mean_absolute_difference_in_changes_between_members_as_percent_of_their_mean_size": 17.8}, "r²SCAN-D4 against ωB97M-V": {"on_each_member's_sign": {"agree": 4, "disagree": 0}, "on_each_pair's_order": {"agree": 6, "disagree": 0}, "mean_difference": -5.37, "mean_absolute_difference_as_percent_of_the_mean_size": 6.5, "mean_absolute_difference_in_changes_between_members_as_percent_of_their_mean_size": 3.1}, "LC-ωPBE-D3(BJ) against ωB97M-V": {"on_each_member's_sign": {"agree": 4, "disagree": 0}, "on_each_pair's_order": {"agree": 6, "disagree": 0}, "mean_difference": 9.85, "mean_absolute_difference_as_percent_of_the_mean_size": 12.0, "mean_absolute_difference_in_changes_between_members_as_percent_of_their_mean_size": 7.5}, "ωB97M-V in C-PCM against ωB97M-V": {"on_each_member's_sign": {"agree": 4, "disagree": 0}, "on_each_pair's_order": {"agree": 5, "disagree": 0, "too_close_to_tell": 1}, "mean_difference": 4.12, "mean_absolute_difference_as_percent_of_the_mean_size": 6.1, "mean_absolute_difference_in_changes_between_members_as_percent_of_their_mean_size": 13.9}}}, {"quantity": "the free energy of the whole reaction with the neutral reagent, between separate molecules with no explicit water at 25 °C, in kJ/mol", "methods_and_checks": ["Each cluster is a free molecule, whose name gives the bond that breaks after a dash, or as atoms 1 and 2 of its SMILES, and one step's rate isn't a film's etch rate. The functionals' values are def2-TZVPD single points by PySCF 2.15.1, in SMD water unless another continuum is named, on B3LYP-D4's structures, which a learned potential proposed, and with B3LYP-D4's vibrations. Any CCSD(T) is Psi4 1.11's DLPNO, with MP2's correction to the basis limit and ωB97M-V's solvation. The separate reactants are the cluster alone, and the etchant with its waters, each at 1 mol/L but for water, which is pure.", "Against eight measured equilibria, ωB97M-V's net reactions are 28 kJ/mol (109%) too favourable for the four in which HF replaces a borate's OH, and 6 (47%) off on average for the rest."], "members": [{"member": "Zn(OH)(H₂O)₂–OIn(OH)₂(H₂O)", "note": "The form of [OH][Zn](<-[OH2])(<-[OH2])[O][In]([OH])([OH])<-[OH2] that is used has OH(In) and OH(In)(Zn) in place of the named form's O(In)(Zn) and OH₂(In), since none was found that is clearly lower by ωB97M-V. The form of O=C(O)C(=O)[O][Zn]([OH])(<-[OH2])<-[OH2] that is used has O(C) and OH₂(Zn) in place of the named form's OH(C) and OH(Zn), since none was found that is clearly lower by ωB97M-V.", "ωB97M-V": -12.9, "PBE0-D3(BJ)": -12.7, "r²SCAN-D4": -7.5, "LC-ωPBE-D3(BJ)": -13.8, "CCSD(T)": -10.7, "ωB97M-V in C-PCM": 21.5}, {"member": "Zn(OH)(H₂O)₂–OGa(OH)₂(H₂O)", "note": "The form of [OH][Zn](<-[OH2])(<-[OH2])[O][Ga]([OH])([OH])<-[OH2] that is used has OH(Ga) and OH(Ga)(Zn) in place of the named form's O(Ga)(Zn) and OH₂(Ga), since none was found that is clearly lower by ωB97M-V. The form of O=C(O)C(=O)[O][Zn]([OH])(<-[OH2])<-[OH2] that is used has O(C) and OH₂(Zn) in place of the named form's OH(C) and OH(Zn), since none was found that is clearly lower by ωB97M-V.", "ωB97M-V": -6.5, "PBE0-D3(BJ)": -6.7, "r²SCAN-D4": -1.4, "LC-ωPBE-D3(BJ)": -7.9, "CCSD(T)": -5.3, "ωB97M-V in C-PCM": 27.7}, {"member": "Zn(OH)(H₂O)₂–OZn(OH)(H₂O)₂", "note": "The form of [OH][Zn](<-[OH2])(<-[OH2])[O][Zn]([OH])(<-[OH2])<-[OH2] that is used has OH(Zn) and OH(Zn)(Zn) in place of the named form's O(Zn)(Zn) and OH₂(Zn), since none was found that is clearly lower by ωB97M-V. The form of O=C(O)C(=O)[O][Zn]([OH])(<-[OH2])<-[OH2] that is used has O(C) and OH₂(Zn) in place of the named form's OH(C) and OH(Zn), since none was found that is clearly lower by ωB97M-V.", "ωB97M-V": -19.9, "PBE0-D3(BJ)": -17.3, "r²SCAN-D4": -10.3, "LC-ωPBE-D3(BJ)": -18.9, "CCSD(T)": -22.1, "ωB97M-V in C-PCM": 18.4}, {"member": "Zn(OH)(H₂O)₂–OSn(OH)₃", "note": "The form of O=C(O)C(=O)[O][Zn]([OH])(<-[OH2])<-[OH2] that is used has O(C) and OH₂(Zn) in place of the named form's OH(C) and OH(Zn), since none was found that is clearly lower by ωB97M-V.", "ωB97M-V": -72.2, "PBE0-D3(BJ)": -75.3, "r²SCAN-D4": -68.8, "LC-ωPBE-D3(BJ)": -76.8, "CCSD(T)": -65.9, "ωB97M-V in C-PCM": -48.1}], "agreement": {"margin": 4.0, "all methods": {"on_each_member's_sign": {"agree": 1, "disagree": 3}, "on_each_pair's_order": {"agree": 5, "disagree": 0, "too_close_to_tell": 1}}, "PBE0-D3(BJ) against ωB97M-V": {"on_each_member's_sign": {"agree": 4, "disagree": 0}, "on_each_pair's_order": {"agree": 6, "disagree": 0}, "mean_difference": -0.125, "mean_absolute_difference_as_percent_of_the_mean_size": 5.5, "mean_absolute_difference_in_changes_between_members_as_percent_of_their_mean_size": 8.6}, "r²SCAN-D4 against ωB97M-V": {"on_each_member's_sign": {"agree": 3, "disagree": 0, "too_close_to_tell": 1}, "on_each_pair's_order": {"agree": 5, "disagree": 0, "too_close_to_tell": 1}, "mean_difference": 5.88, "mean_absolute_difference_as_percent_of_the_mean_size": 21.1, "mean_absolute_difference_in_changes_between_members_as_percent_of_their_mean_size": 9.3}, "LC-ωPBE-D3(BJ) against ωB97M-V": {"on_each_member's_sign": {"agree": 4, "disagree": 0}, "on_each_pair's_order": {"agree": 6, "disagree": 0}, "mean_difference": -1.47, "mean_absolute_difference_as_percent_of_the_mean_size": 7.1, "mean_absolute_difference_in_changes_between_members_as_percent_of_their_mean_size": 8.5}, "CCSD(T) against ωB97M-V": {"on_each_member's_sign": {"agree": 4, "disagree": 0}, "on_each_pair's_order": {"agree": 6, "disagree": 0}, "mean_difference": 1.87, "mean_absolute_difference_as_percent_of_the_mean_size": 10.7, "mean_absolute_difference_in_changes_between_members_as_percent_of_their_mean_size": 13.0}, "ωB97M-V in C-PCM against ωB97M-V": {"on_each_member's_sign": {"agree": 1, "disagree": 3}, "on_each_pair's_order": {"agree": 5, "disagree": 0, "too_close_to_tell": 1}, "mean_difference": 32.8, "mean_absolute_difference_as_percent_of_the_mean_size": 117.5, "mean_absolute_difference_in_changes_between_members_as_percent_of_their_mean_size": 21.0}}}]}